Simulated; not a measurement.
{"formula": "Cs2Cu2NpSe4", "space_group": "C2/m", "property": "orbital make-up of the electronic states", "method": {"name": "r²SCAN+rVV10, with Löwdin's projections of the states", "program": "our DFT code", "known_error": "In our tests on 61 crystals, our DFT code and VASP agreed within 0.05 eV on a centre and 1 point on a share nine times in ten, but another choice of orbitals often changes a share by 10 to 60% of itself, and typically moves a centre by 0.1 eV, or by 0.3 for an early metal's d and 0.7 for a metal's p."}, "notes": ["Our DFT code projects the states on free atoms' orbitals, made orthogonal by Löwdin's method, and our own script averages over energy, so counts and shares are approximate.", "A shell's centre is the mean energy of the middle 80% of its filled states, over all its element's atoms, and its marks are the means around their 10% and 90% points. Its count includes its share of the bonds, so a formally empty shell has one too.", "Energies are from the valence-band top, and states are counted down to −12 eV, or −17 for Cs 5p, Np 6d and Se 4p. A shell may have gaps between its marks, so its centre is a mean and needn't be a level. Weight in a distant band can pull a mark far out, and the centre too.", "In reality the 5f states of Np are much changed by spin–orbit coupling and by correlation, which are left out, so their figures are only a rough guide.", "The shares of the highest filled and the lowest empty state are means over any states that are degenerate with them. Those within 0.3 eV can differ, since a flatter band nearby can outweigh that state.", "The rest of the states lies in shells that aren't named, such as most elements' outer s, or in no orbital, as between the atoms. Most metals' empty p shells aren't projected on, so their neighbours' counts and shares take in part of that weight.", "The empty d shell of Cs isn't projected on, so the other atoms' shares take in part of that weight.", "The d shell of Np is wide enough to take in part of the neighbours' states, so its weight in the filled states can be too high.", "These states are calculated without spin–orbit coupling, which would split Cs 5p and Se 4p.", "The remaining notes are on the crystal's structure and ground state.", "A partly filled 5f shell has several states in r²SCAN, and a calculation can end in one that is up to 0.1 eV per atom above the lowest, with another gap and another ranking of the magnetic orders.", "The ground state's moments on neptunium are the spins alone, without the orbital moments that spin–orbit coupling brings. The real moments on neptunium, and their order, may be quite different, or they may vanish.", "r²SCAN puts the filled 5f levels of neptunium too high and the empty ones too low, so the real gap may be much wider than r²SCAN's.", "r²SCAN+rVV10 can choose the wrong magnetic order, or give one to a crystal that really has none."], "caution": "The crystal's structure or ground state is in some doubt; see the notes after the results.", "structure": {"cell": {"a": 14.986, "b": 4.138, "c": 8.353, "beta": 108.1}, "sites": [["Cs", "4i", 0.1394, 0, 0.5603], ["Cu", "4i", 0.321, 0, 0.0159], ["Np", "2a", 0, 0, 0], ["Se", "4i", 0.1957, 0, 0.1555], ["Se", "4i", 0.4777, 0, 0.2218]], "relaxed_in": "r²SCAN+rVV10", "starting_structure": "a calculated one from the Alexandria database"}, "values": {"filled_shells": {"Cs 5p": {"electrons_per_atom": 6.0, "centre_eV": -9.26, "lower_mark_eV": -9.7, "upper_mark_eV": -8.9}, "Cu 3d": {"electrons_per_atom": 9.7, "centre_eV": -2.04, "lower_mark_eV": -3.5, "upper_mark_eV": -0.8}, "Np 6d": {"electrons_per_atom": 2.3, "centre_eV": null, "lower_mark_eV": null, "upper_mark_eV": -1.3}, "Np 5f": {"electrons_per_atom": 4.0, "centre_eV": -1.22, "lower_mark_eV": -2.4, "upper_mark_eV": -0.7}, "Se 4p": {"electrons_per_atom": 4.8, "centre_eV": -2.96, "lower_mark_eV": -4.6, "upper_mark_eV": -0.9}}, "shares_within_0.3_eV_of_the_valence_band_top_percent": {"Se 4p": 44, "Cu 3d": 42, "Np 5f": 7, "Np 6d": 3, "the rest": 3}, "shares_within_0.3_eV_of_the_conduction_band_bottom_percent": {"Np 5f": 77, "Se 4p": 13, "Cu 3d": 4, "Np 6d": 2, "the rest": 4}, "shares_of_the_highest_filled_state_percent": {"Se 4p": 48, "Cu 3d": 38, "Np 5f": 12, "the rest": 2}, "shares_of_the_lowest_empty_state_percent": {"Np 5f": 82, "Se 4p": 12, "Cu 3d": 3, "the rest": 4}}, "ground_state": {"method": "r²SCAN+rVV10", "program": "our DFT code", "energy_above_hull_meV_per_atom": 0, "magnetic_order": "antiferromagnetic", "kind_of_order_is_decided_in_this_method": false}, "notes_on_the_results": {"notes": ["Part of Np 6d lies far down, among the s bands, which pull its lower mark down to −13.1 eV, and can pull its centre too, which comes out at −4.43 eV, so neither is given as a value.", "The highest energy at which Cs 5p holds most of the states is −8.84 eV, and the next band begins 3.50 eV above that.", "The remaining notes are on the crystal's structure and ground state.", "The magnetic order is undecided, since the lowest states are too close to rank with confidence.", "The gap depends on the order: in r²SCAN+rVV10 and on the same k-points, another state, with a net moment of 3.0 μB per formula unit, has a gap that is 0.08 eV narrower."]}, "run_times": {"this_property": ["Our DFT code, r²SCAN+rVV10 single point with density of states (18 atoms, 80 k-points, 392-point k-mesh for the density of states, spin-polarised): 5.5 min on 16 vCPUs (Intel Xeon)."]}}